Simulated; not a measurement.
{"formula": "YCuTe2", "space_group": "P2/m", "property": "effective masses", "method": {"name": "r²SCAN+rVV10 without spin–orbit coupling or phonons, as the bare bands' conductivity masses, averaged over each edge's carriers at 300 K", "program": "The DFT code and BoltzTraP2 26.3.1", "known_error": "In our tests against HSE06 with spin–orbit coupling, r²SCAN's mean masses were 8% off for the electrons of 12 semiconductors and 13% off for the holes of nine, which were mostly too light."}, "notes": ["A carrier's mass is the harmonic mean over directions.", "The distance to the next band is the least at one k-point, among the states within 0.1 eV of the edge.", "Spin–orbit coupling on its heavy atoms can change the masses markedly.", "Coordinates of k are in the reciprocal axes of the conventional cell.", "The remaining notes are on the crystal's structure and ground state.", "r²SCAN+rVV10 puts Cu's and Ag's filled d levels too high, so such a compound's gap is typically 0.6 to 1.1 eV too narrow, and can close.", "With spin–orbit coupling a gap in r²SCAN+rVV10 is usually too narrow, so it needn't be nearer the real one than the gap without."], "structure": {"cell": {"a": 6.863, "b": 4.305, "c": 7.446, "beta": 90.74}, "sites": [["Y", "1a", 0, 0, 0], ["Y", "1f", 0, 0.5, 0.5], ["Cu", "2m", 0.3517, 0, 0.34], ["Te", "2m", 0.2622, 0, 0.6752], ["Te", "2n", 0.2665, 0.5, 0.1637]], "relaxed_in": "r²SCAN+rVV10", "starting_structure": "a calculated one from the Materials Project"}, "values": {"electron_mass_mₑ": 0.31, "electron_masses_by_direction_mₑ": {"along [10−1]": 0.22, "at 5° from [101]": 0.36, "along b": 0.46}, "electron_density_of_states_mass_mₑ": 0.3, "effective_density_of_conduction_states_at_300_K_per_cm3": 4.2e+18, "conduction_bottom_at": "zone-boundary point k = (0.5, 0.5, −0.5)", "distance_to_the_next_conduction_band_eV": 0.58, "hole_mass_mₑ": 0.43, "hole_masses_by_direction_mₑ": {"at 4° from the normal to the bc plane": 0.29, "along b": 0.54, "at 4° from c": 0.59}, "hole_density_of_states_mass_mₑ": 0.79, "effective_density_of_valence_states_at_300_K_per_cm3": 1.8e+19, "valence_top_at": "Γ", "distance_to_the_next_valence_band_eV": 0.0}, "ground_state": {"method": "r²SCAN+rVV10", "program": "dft", "energy_above_hull_meV_per_atom": 22, "magnetic_order": "none"}, "run_times": {"this_property": ["r²SCAN+rVV10 single point with band energies, 6 runs (8 atoms, 108 k-points): from 8 s (bands at 86 k-points) to 16 s (bands at 320 k-points) on 16 vCPUs (AMD EPYC), summing to 68 s.", "BoltzTraP2, band interpolation and Boltzmann transport (8 atoms, 4 bands, 658 irreducible k-points): 33 s on 4 vCPUs (AMD EPYC).", "Together these used 20 vCPU-minutes."]}}